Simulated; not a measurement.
{"formula": "Li2ZnGe", "space_group": "F-43m", "property": "relaxed structure and ground state", "method": {"name": "r²SCAN0", "program": "dft", "in_general": "The crystal is relaxed with density functional theory in a plane-wave PAW code, using r²SCAN0, a hybrid of r²SCAN with a quarter of exact exchange, with spin. DFT starts from a learned potential's guess (PET-MAD or PET-OMat) where that lies near the starting structure, and from the starting structure too where the guess goes far. A few collinear magnetic orders are tried wherever a moment survives, and the relaxation keeps the starting symmetry unless such an order lowers it. All this is at 0 K, for perfectly ordered crystals, without zero-point energy, spin–orbit coupling, a Hubbard U or long-range dispersion forces. Here r²SCAN relaxes each crystal first and searches its magnetic orders. r²SCAN0 then relaxes it again on a coarser k-mesh, and its energy is corrected to the usual mesh by the change that r²SCAN shows between the two. In HSE06, where we tested it, that leaves an error of about 2 meV per atom in an insulator, and up to 20 in a metal. Where both functionals give a crystal no moments and a gap of over 0.15 eV, and r²SCAN shows that the coarser mesh displaces its structure, that is corrected in the same way."}, "structure": {"cell": {"a": 6.087}, "sites": [["Li", "4a", 0, 0, 0], ["Li", "4c", 0.25, 0.25, 0.25], ["Zn", "4b", 0.5, 0.5, 0.5], ["Ge", "4d", 0.75, 0.75, 0.75]], "relaxed_in": "r²SCAN0", "starting_structure": "a measured one from the Crystallography Open Database", "before_relaxation": {"space_group": "F-43m", "cell": {"a": 6.114}, "sites": [["Li", "4a", 0, 0, 0], ["Li", "4c", 0.25, 0.25, 0.25], ["Zn", "4b", 0.5, 0.5, 0.5], ["Ge", "4d", 0.75, 0.75, 0.75]]}}, "values": {"volume_Å3_per_atom": 14.1, "density_g_per_cm3": 4.47, "formation_energy_eV_per_atom": -0.393, "band_gap_eV": 1.12, "least_direct_gap_eV": 2.15, "magnetic_order": "none"}, "measured": ["Measured at an unlisted temperature: a = 6.114 Å (Solid State Sciences 8, 208, 2006; COD 1528672). The relaxed volume is 1.3% smaller."], "notes_on_the_results": {"notes": ["Relaxed Li₂ZnGe: space group F-43m, 4 atoms in the primitive cell, 14.10 Å³ per atom, 4.47 g/cm³", "Neighbours: Li1 has 4 Li at 2.64 Å, 4 Ge at 2.64 Å and 6 Zn at 3.04 Å. Li2 has 4 Li at 2.64 Å, 4 Zn at 2.64 Å and 6 Ge at 3.04 Å. Zn has 10 Li (4 at 2.64 and 6 at 3.04 Å) and 4 Ge at 2.64 Å. Ge has 10 Li (4 at 2.64 and 6 at 3.04 Å) and 4 Zn at 2.64 Å.", "Formation energy: −0.393 eV per atom, from bcc Li (space group Im-3m), hcp Zn (space group P6_3/mmc) and Ge (space group Fd-3m).", "Magnetism: no moments.", "r²SCAN had relaxed the crystal to 14.18 Å³ per atom.", "Band gap (r²SCAN0): 1.12 eV, indirect, from Γ to X. The least direct gap is 2.15 eV, at Γ. On this structure r²SCAN's gap is 0.29 eV, and its least direct gap is 1.01 eV."]}, "run_times": {"this_calculation": ["r²SCAN single point, 7 runs (4 atoms): from 2 s (6×6×6 k-mesh, light settings) to 3 s (864 k-points) on 4 vCPUs (AMD EPYC), summing to 19 s.", "r²SCAN relaxation (4 atoms, 7×7×7 k-mesh, 4 steps): 3 s on 4 vCPUs (AMD EPYC).", "r²SCAN0 relaxation (4 atoms, 5×5×5 k-mesh, 4 steps): 12 s on 16 vCPUs (AMD EPYC).", "r²SCAN single point with band energies, 2 runs (4 atoms, 7×7×7 k-mesh): 3 s (bands at 83 k-points) and 3 s (bands at 12 k-points) on 4 vCPUs (AMD EPYC).", "r²SCAN0 single point (4 atoms, 7×7×7 k-mesh): 10 s on 16 vCPUs (Intel Xeon).", "r²SCAN0 single point with band energies (4 atoms, 7×7×7 k-mesh, bands at 3 k-points): 10 s on 16 vCPUs (AMD EPYC).", "Together these used 10 vCPU-minutes."]}}